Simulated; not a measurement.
{"material": "amorphous SiO₂/largely crystalline HfO₂ with an oxide layer of 50% Pr and 50% Zr", "family": "dipole layers between amorphous silica and largely crystalline hafnia", "design": {"dopant": "Zr", "codopant": "Pr", "share": 50}, "added_cations_1e14_per_cm2": {"Pr": 3.63, "Zr": 3.63}, "method": "Learned potentials made this structure. NEP89 quenched the two films, and PET-MAD relaxed them, and then, with every mass set to 25 u, melted the middle of the stack at 5000 K, held it at 3200 K for 4.5 ps, cooled it to 1400 K in 9 ps and then to 100 K, and relaxed it. r²SCAN in our DFT code at 500 eV (PAW, Γ point, dipole correction) then relaxed it for up to 12 steps, towards 0.12 eV/Å. Atoms tagged 0 stayed where the potentials put them, and those tagged 2 moved as one body. The undoped stacks' and crystalline oxides' values were calculated beforehand in our DFT code, with the same PAW files. A threshold shift is the vacuum step of a blank, which is the same stack with a layer of HfO₂, less this stack's. The learned potential is poor for open 4f shells, so it melted La in place of Pr, and only the DFT relaxation tells the two apart. There Pr is trivalent, with its 4f electrons held in the core, so their levels are left out of the gap.", "check_against_measurements": "This method missed its check: for six elements, differences between mean shifts were 0.32 V off, where 0.25 was allowed and predicting no change gives 0.44. That supports a large change's direction, and not its size. The other quantities are unchecked. No measured shift was compared for Pr. No measured shift was compared for Zr.", "limits": "There is no silicon channel, gate metal or fixed charge, and the layer was put at the interface by hand. The potentials have no explicit long-range electrostatics. PET-MAD's energies favour large dipoles more than r²SCAN's do, so it probably exaggerates differences between layers. The slab's free faces can set its gap. The melt's height is fixed by an assumed volume for each oxide, which the added thickness mostly repeats.", "note": "This is one small glass. Its step scatters from glass to glass by 0.6 to 1.2 V, depending on the layer, so only the mean of many is a prediction. A state's shares are as our DFT code divides it among the atoms, and another division would give other shares.", "caution": "Some of these results are doubtful; see the notes after them.", "zero_of_the_shifts": "The blank only adds HfO₂ to HfO₂, which should shift nothing, yet its vacuum step lies 0.26 ± 0.05 V from that of the stack with no layer, for an unknown cause. So the zero of these shifts is unsure by about that much, and those from the blank were mostly more negative than the measured ones.", "threshold_shift_of_all_cells_V": {"mean": -0.477, "standard_error": 0.066, "cells": 127, "mean_from_the_stack_with_no_layer": -0.214}, "r2SCAN": {"vacuum_step_hafnia_less_silica_eV": -1.543, "slab_gap_eV": 4.369, "highest_filled_state_shares": {"Si": 0.0, "O": 0.94, "Hf": 0.03, "Pr": 0.01, "Zr": 0.02}, "lowest_empty_state_shares": {"Si": 0.01, "O": 0.41, "Hf": 0.14, "Pr": 0.29, "Zr": 0.15}, "threshold_shift_V": -0.539, "largest_force_left_eV_per_angstrom": 0.232, "dopants": {"Pr": {"effective_coordination_number": 5.79, "oxygen_bond_angstrom": 2.416, "share_of_its_oxygens_on_Si": 0.39, "share_of_its_oxygens_on_Hf": 0.5}, "Zr": {"effective_coordination_number": 4.61, "oxygen_bond_angstrom": 2.04, "share_of_its_oxygens_on_Si": 0.5, "share_of_its_oxygens_on_Hf": 0.4}}, "Si_O_Si_bridges": 41, "oxygens_on_one_Si": 14, "O_O_bonds": 0}, "structure_from_the_learned_potentials": {"cell_angstrom": [10.5, 10.5, 29.0], "elements": "Si Si Si O O Si O Si O O O O O Si O Si O Si O O O Si O O Si O O O O O Si Si Si O Si Si O Si O O O O Si O Si O O O O O Si Si O O O Si Si O O O Si O O Si O O O O O O O O Hf O O O Hf O O O O O O O O O O O Hf Hf O O O O Hf O Hf Hf Hf Hf Hf O O O O Hf O Hf O Hf Hf O O O O Hf O O Hf O Hf Hf Hf O O Hf Hf O Hf Hf O O O O Hf O O O O O O O O O O O O Pr O Zr O O Pr O O O Zr O Zr O Pr O Zr O O Pr", "tags": "1000001001111010101000100000111111001100000110100011111111101111011010001222122122122221111112211121212112121222112111222112211122122121112212211111111111111111111111", "positions_angstrom": [[3.694, 0.957, 12.271], [4.351, 6.326, 8.746], [2.448, 8.462, 7.897], [2.838, 4.144, 6.057], [7.627, 9.33, 5.199], [5.653, 1.527, 7.646], [5.102, 0.798, 8.957], [7.677, 0.293, 5.894], [6.146, 0.677, 6.327], [2.948, 9.142, 15.582], [8.608, 4.598, 11.948], [3.85, 6.52, 10.286], [2.078, 3.872, 14.902], [7.079, 5.138, 6.0], [8.854, 9.83, 11.822], [1.261, 4.443, 6.307], [0.879, 3.268, 10.34], [0.442, 7.311, 6.248], [3.805, 10.385, 11.015], [1.574, 8.473, 6.514], [0.241, 3.421, 5.506], [9.214, 2.897, 5.822], [6.671, 4.072, 13.826], [8.537, 1.519, 5.163], [8.112, 7.9, 5.829], [5.745, 7.101, 8.588], [7.882, 7.853, 7.45], [10.353, 6.924, 7.699], [9.16, 4.116, 9.475], [0.52, 0.474, 10.722], [0.15, 7.46, 9.227], [9.613, 10.193, 10.442], [8.051, 4.801, 10.426], [0.35, 6.001, 10.007], [7.291, 6.694, 8.439], [4.309, 4.074, 6.736], [3.676, 0.229, 13.719], [9.006, 9.749, 13.433], [3.362, 9.729, 8.245], [4.557, 2.524, 7.048], [8.149, 4.062, 5.438], [8.451, 0.153, 7.312], [8.473, 1.536, 8.18], [9.688, 8.689, 9.749], [3.659, 0.296, 9.432], [7.405, 5.312, 7.591], [1.538, 8.278, 9.217], [3.285, 7.091, 7.811], [7.002, 2.208, 8.25], [9.685, 7.836, 5.395], [8.864, 1.922, 14.989], [8.229, 4.47, 13.523], [7.949, 6.363, 9.888], [2.413, 6.456, 12.714], [8.775, 5.864, 14.084], [3.183, 0.233, 15.281], [1.495, 1.783, 10.614], [8.852, 0.891, 9.627], [4.962, 1.959, 12.303], [4.376, 4.826, 8.17], [3.575, 5.885, 11.766], [4.921, 5.895, 12.749], [3.545, 4.272, 11.477], [0.258, 4.448, 9.387], [0.984, 4.418, 7.927], [9.19, 3.314, 14.173], [7.776, 9.067, 14.224], [9.368, 2.627, 7.42], [4.365, 0.952, 16.183], [7.318, 6.586, 5.265], [1.026, 5.926, 5.669], [5.529, 4.662, 5.81], [1.547, 9.994, 19.729], [3.967, 6.488, 22.014], [6.454, 1.242, 23.774], [3.967, 9.988, 22.016], [6.851, 3.013, 19.695], [6.496, 6.488, 21.817], [1.249, 6.484, 21.838], [5.37, 4.665, 20.068], [6.453, 4.74, 23.771], [3.654, 1.234, 23.834], [5.354, 1.268, 20.057], [8.894, 8.236, 23.837], [1.208, 4.735, 23.794], [6.454, 8.245, 23.767], [9.223, 2.981, 22.022], [2.673, 1.301, 19.886], [6.807, 10.018, 19.715], [4.141, 8.24, 18.57], [5.563, 8.016, 15.809], [0.115, 1.148, 20.168], [2.71, 4.738, 19.784], [6.496, 9.995, 21.813], [2.506, 6.485, 23.417], [7.913, 8.295, 19.92], [1.539, 6.467, 19.701], [1.586, 3.037, 19.78], [10.341, 1.233, 22.317], [9.399, 1.22, 18.469], [7.747, 9.986, 23.402], [10.456, 4.512, 16.425], [1.25, 9.986, 21.836], [8.13, 10.071, 18.008], [2.871, 2.962, 17.861], [2.505, 2.984, 23.417], [7.63, 4.724, 16.495], [10.338, 4.733, 22.32], [2.679, 8.201, 19.974], [7.746, 6.486, 23.404], [2.505, 9.985, 23.418], [9.223, 9.984, 22.02], [0.304, 2.85, 18.294], [4.668, 4.844, 16.234], [6.498, 2.984, 21.814], [4.192, 4.869, 18.321], [10.438, 9.094, 13.873], [0.279, 9.964, 18.12], [7.746, 2.982, 23.403], [3.654, 8.235, 23.833], [5.085, 4.738, 22.298], [9.426, 4.759, 18.174], [6.864, 6.486, 19.716], [1.251, 2.98, 21.835], [3.969, 2.987, 22.018], [9.45, 8.272, 18.506], [4.096, 1.21, 18.396], [7.92, 4.763, 19.83], [5.084, 8.239, 22.296], [5.086, 1.238, 22.297], [5.484, 9.961, 18.156], [1.21, 8.237, 23.794], [8.892, 4.732, 23.835], [0.165, 8.308, 20.19], [10.339, 8.236, 22.319], [0.151, 4.71, 20.1], [5.543, 2.968, 18.005], [0.178, 6.566, 18.296], [1.21, 1.237, 23.794], [8.896, 1.232, 23.836], [3.01, 9.97, 18.234], [9.224, 6.485, 22.025], [3.653, 4.737, 23.832], [2.998, 6.568, 18.019], [5.368, 8.295, 20.178], [6.569, 4.168, 10.509], [8.286, 2.913, 18.203], [7.707, 6.992, 15.741], [7.297, 1.863, 15.47], [0.787, 8.909, 15.634], [2.525, 1.46, 9.39], [5.475, 6.543, 18.282], [0.692, 5.367, 14.013], [7.922, 1.214, 19.971], [9.549, 8.304, 16.435], [1.741, 0.884, 15.606], [1.25, 2.884, 16.347], [9.086, 0.806, 13.878], [5.386, 3.877, 12.073], [1.423, 7.086, 15.331], [6.446, 10.126, 15.956], [8.227, 6.605, 18.094], [6.228, 3.573, 16.093], [2.304, 1.774, 12.026], [9.819, 1.68, 16.265], [3.788, 6.824, 14.955]]}, "structure_after_r2SCAN": {"cell_angstrom": [10.5, 10.5, 29.0], "elements": "Si Si Si O O Si O Si O O O O O Si O Si O Si O O O Si O O Si O O O O O Si Si Si O Si Si O Si O O O O Si O Si O O O O O Si Si O O O Si Si O O O Si O O Si O O O O O O O O Hf O O O Hf O O O O O O O O O O O Hf Hf O O O O Hf O Hf Hf Hf Hf Hf O O O O Hf O Hf O Hf Hf O O O O Hf O O Hf O Hf Hf Hf O O Hf Hf O Hf Hf O O O O Hf O O O O O O O O O O O O Pr O Zr O O Pr O O O Zr O Zr O Pr O Zr O O Pr", "tags": "1000001001111010101000100000111111001100000110100011111111101111011010001222122122122221111112211121212112121222112111222112211122122121112212211111111111111111111111", "positions_angstrom": [[3.792, 0.98, 12.157], [4.351, 6.326, 8.746], [2.448, 8.462, 7.897], [2.838, 4.144, 6.057], [7.627, 9.33, 5.199], [5.653, 1.527, 7.646], [5.137, 0.767, 8.944], [7.677, 0.293, 5.894], [6.146, 0.677, 6.327], [3.126, 9.324, 15.489], [8.728, 4.707, 11.854], [3.878, 6.562, 10.284], [2.339, 4.224, 14.72], [7.079, 5.138, 6.0], [8.933, 9.863, 11.785], [1.261, 4.443, 6.307], [0.903, 3.273, 10.327], [0.442, 7.311, 6.248], [3.836, 10.355, 10.961], [1.574, 8.473, 6.514], [0.241, 3.421, 5.506], [9.214, 2.897, 5.822], [6.799, 4.076, 13.632], [8.537, 1.519, 5.163], [8.112, 7.9, 5.829], [5.745, 7.101, 8.588], [7.882, 7.853, 7.45], [10.353, 6.924, 7.699], [9.183, 4.134, 9.418], [0.584, 0.481, 10.641], [0.155, 7.462, 9.22], [9.666, 10.214, 10.393], [8.106, 4.856, 10.369], [0.373, 6.008, 10.002], [7.291, 6.694, 8.439], [4.309, 4.074, 6.736], [3.928, 0.266, 13.592], [9.144, 9.849, 13.378], [3.362, 9.729, 8.245], [4.557, 2.524, 7.048], [8.149, 4.062, 5.438], [8.451, 0.153, 7.312], [8.473, 1.536, 8.18], [9.705, 8.711, 9.706], [3.682, 0.298, 9.4], [7.405, 5.312, 7.591], [1.548, 8.272, 9.217], [3.285, 7.091, 7.811], [7.002, 2.208, 8.25], [9.685, 7.836, 5.395], [9.103, 2.102, 14.874], [8.336, 4.599, 13.412], [8.013, 6.42, 9.857], [2.442, 6.592, 12.686], [8.767, 6.028, 13.984], [3.493, 0.374, 15.155], [1.544, 1.799, 10.58], [8.876, 0.918, 9.62], [5.036, 2.008, 12.088], [4.376, 4.826, 8.17], [3.584, 5.952, 11.77], [4.929, 5.938, 12.757], [3.546, 4.344, 11.449], [0.278, 4.457, 9.384], [0.984, 4.418, 7.927], [9.378, 3.485, 14.039], [7.961, 9.067, 14.165], [9.368, 2.627, 7.42], [4.745, 1.113, 15.947], [7.318, 6.586, 5.265], [1.026, 5.926, 5.669], [5.529, 4.662, 5.81], [2.015, 10.153, 19.438], [4.445, 6.677, 21.758], [6.932, 1.431, 23.518], [4.445, 10.177, 21.76], [7.276, 3.202, 19.452], [6.974, 6.678, 21.561], [1.727, 6.673, 21.582], [5.825, 4.87, 19.85], [6.931, 4.929, 23.515], [4.132, 1.424, 23.578], [5.81, 1.479, 19.85], [9.372, 8.425, 23.581], [1.686, 4.924, 23.538], [6.932, 8.434, 23.511], [9.701, 3.17, 21.766], [3.121, 1.489, 19.669], [7.267, 10.211, 19.483], [4.681, 8.45, 18.134], [5.604, 8.304, 16.023], [0.565, 1.282, 19.876], [3.15, 4.953, 19.547], [6.974, 10.184, 21.557], [2.984, 6.674, 23.161], [8.36, 8.465, 19.678], [2.04, 6.717, 19.444], [2.054, 3.222, 19.522], [10.819, 1.422, 22.061], [9.806, 1.425, 18.231], [8.225, 10.176, 23.146], [10.72, 4.689, 16.256], [1.728, 10.176, 21.58], [8.573, 10.273, 17.79], [3.28, 3.164, 17.633], [2.983, 3.173, 23.161], [7.715, 4.835, 16.206], [10.816, 4.922, 22.064], [3.157, 8.403, 19.632], [8.224, 6.675, 23.148], [2.983, 10.175, 23.162], [9.701, 10.173, 21.764], [0.743, 3.026, 18.063], [4.859, 5.04, 16.015], [6.976, 3.174, 21.558], [4.613, 5.062, 18.1], [10.643, 9.394, 13.808], [0.748, 10.023, 17.757], [8.224, 3.172, 23.147], [4.132, 8.424, 23.577], [5.563, 4.927, 22.042], [9.903, 4.925, 18.099], [7.291, 6.642, 19.499], [1.729, 3.169, 21.579], [4.447, 3.176, 21.762], [9.855, 8.403, 18.276], [4.535, 1.427, 18.197], [8.373, 4.929, 19.69], [5.562, 8.428, 22.04], [5.564, 1.427, 22.041], [5.947, 10.262, 17.947], [1.688, 8.426, 23.538], [9.37, 4.922, 23.579], [0.633, 8.513, 19.94], [10.817, 8.425, 22.063], [0.61, 4.874, 19.868], [5.911, 3.166, 17.802], [0.638, 6.757, 18.081], [1.688, 1.426, 23.538], [9.374, 1.421, 23.58], [3.479, 10.197, 17.981], [9.702, 6.674, 21.769], [4.131, 4.926, 23.576], [3.459, 6.763, 17.713], [5.827, 8.471, 19.855], [6.612, 4.264, 10.446], [8.742, 3.135, 18.014], [7.746, 7.093, 15.765], [7.6, 2.053, 15.509], [0.984, 9.171, 15.584], [2.594, 1.504, 9.364], [5.98, 6.651, 18.004], [0.695, 5.679, 14.033], [8.371, 1.416, 19.744], [9.712, 8.408, 16.233], [2.122, 1.17, 15.438], [1.634, 3.113, 16.113], [9.042, 0.925, 13.792], [5.4, 3.939, 11.973], [1.588, 7.323, 15.278], [6.831, 10.343, 15.777], [8.674, 6.678, 17.92], [6.343, 3.698, 15.78], [2.366, 1.76, 11.989], [10.193, 1.841, 16.031], [3.854, 6.921, 14.911]]}, "notes_on_the_results": {"known_limit": "Where our DFT code holds a lanthanide's 4f shell in the core, it uses pslibrary's PAW files with an added f projector. That projector was set by agreement with VASP, so a repeat in VASP isn't wholly independent. "}, "run_times": ["melt and quench of 2 cells with the learned potential PET-MAD, 64 runs (166 atoms): 2,256 to 5,454 s each on 4 vCPUs (AMD EPYC, Intel Xeon).", "r²SCAN relaxation in our DFT code, 128 runs (166 atoms): 138 to 1,035 s each on 16 vCPUs (AMD EPYC, Intel Xeon).", "HSE06 single point in our DFT code, 4 runs (166 atoms): 427 to 1,024 s each on 16 vCPUs (AMD EPYC, Intel Xeon)."]}